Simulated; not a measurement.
{"formula": "Cs4InBr6", "space_group": "P4/mnc", "property": "relaxed structure and formation energy", "method": {"name": "r²SCAN+rVV10", "program": "dft"}, "notes": ["The hull is built from a list of measured and predicted phases of these elements, in the same method. Most of those were relaxed by a learned potential and then loosely by DFT, which in a few left the potential's cell as it was.", "A label such as Br1 counts that element's sites, in the structure's order.", "The formation energy is relative to bcc Cs, fcc In and solid Br₂.", "Our list of phases has no other structure of this formula, so none was compared.", "r²SCAN+rVV10 can choose the wrong magnetic order, or give one to a crystal that really has none."], "caution": "Some of these results are doubtful; see the notes after them.", "structure": {"cell": {"a": 9.413, "c": 9.875}, "sites": [["Cs", "8g", 0.1526, 0.6526, 0.25], ["In", "2a", 0, 0, 0], ["Br", "4e", 0, 0, 0.2872], ["Br", "8h", 0.1166, 0.3022, 0]], "relaxed_in": "r²SCAN+rVV10", "before_relaxation": {"source": "a calculated one from the Alexandria database", "space_group": "P4/mnc", "cell": {"a": 9.87, "c": 10.192}, "sites": [["Cs", "8g", 0.1686, 0.6686, 0.25], ["In", "2a", 0, 0, 0], ["Br", "4e", 0, 0, 0.2849], ["Br", "8h", 0.0951, 0.2947, 0]]}}, "values": {"formation_energy_eV_per_atom": -1.701, "energy_above_hull_meV_per_atom": 80, "cohesive_energy_eV_per_atom": 3.03, "band_gap_eV": 0.25, "gap_is_direct": false, "least_direct_gap_eV": 0.53, "density_g_per_cm3": 4.27, "volume_Å3_per_atom": 39.77, "magnetic_order": "antiferromagnetic", "kind_of_order_is_decided_in_this_method": true, "net_moment_μB_per_formula_unit": 0.0, "dimensions_of_bonding": 3, "is_polar": false, "nearest_neighbours_Å": {"In–Br": 2.84, "Cs–Br": 3.56}, "neighbours": {"Cs": "8 Br (6 at 3.56 to 3.59 and 2 at 4.13 Å) and 1 Cs at 4.06 Å [distorted CsBr₈ triangular dodecahedron]", "In": "6 Br (2 at 2.84 and 4 at 3.05 Å) [InBr₆ octahedron]", "Br1": "1 In at 2.84 Å and 4 Cs at 3.59 Å", "Br2": "1 In at 3.05 Å and 6 Cs (2 at 3.56, 2 at 3.58 and 2 at 4.13 Å)"}, "lowest_mixture_of_other_formulas": [{"formula": "Cs3InBr6", "space_group": "P4_2/m", "share_of_atoms": 0.606, "formation_energy_eV_per_atom": -1.702, "structure_is_by_analogy": true}, {"formula": "CsBr", "space_group": "Pm-3m", "share_of_atoms": 0.364, "formation_energy_eV_per_atom": -2.06, "structure_is_from": "the Materials Project"}, {"formula": "In", "share_of_atoms": 0.03}], "energy_above_that_mixture_meV_per_atom": 80}, "notes_on_the_results": {"notes": ["DFT reaches this structure both by itself and after a learned potential has taken the relaxation's first steps. No distortion of lower symmetry was looked for, except any that an order of spins or orbitals brings, so the crystal may be unstable against one.", "The band gap is indirect, from A to X. The least direct gap lies at X.", "In r²SCAN+rVV10, a gap as narrow as this crystal's is often half the real one, or less."], "on_the_method": {"known_error": "On compounds with a large volume per atom in our tests, it missed measured formation enthalpies by 0.06 eV per atom and volumes by 1.7% on average. Its competing phases and elements may have used any of our builds. Put on one zero, their energies agreed within 0.13 meV per atom in nine of ten, but about one magnetic run in fifty ended in another state."}}, "run_times": {"relaxation_and_ground_state": ["The learned potential PET-MAD, first guess at the structure, which DFT may not use (22 atoms): 16 s on 4 vCPUs (AMD EPYC).", "r²SCAN+rVV10 single point, 6 runs (spin-polarised): from 9 s (22 atoms, 3×3×3 k-mesh, light settings) to 17 s (44 atoms, 16 k-points, light settings) on 16 vCPUs (Intel Xeon), summing to 80 s.", "r²SCAN+rVV10 single point (22 atoms, 3×3×3 k-mesh, light settings): 17 s on 4 vCPUs (Intel Xeon).", "r²SCAN+rVV10 relaxation, 5 runs (22 atoms, spin-polarised): from 18 s (3×3×3 k-mesh, 2 steps) to 37 s (108 k-points, 2 steps) on 16 vCPUs, summing to 2.2 min.", "r²SCAN+rVV10 single point with band energies, 2 runs (22 atoms, 54 k-points, spin-polarised): 17 s (bands at 27 k-points) and 33 s (bands at 12 k-points) on 16 vCPUs.", "Together these used 72 vCPU-minutes."]}}